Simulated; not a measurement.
{"formula": "Zr5Se4", "space_group": "I4/m", "property": "band gap", "method": {"name": "HSE06, without phonons or spin–orbit coupling", "program": "dft", "known_error": "In our tests HSE06 closed several narrow gaps, of up to 0.3 eV, and an optical one of 0.75 eV. A zero can also be false where the real crystal has a lower symmetry."}, "notes": ["The calculation keeps the crystal's symmetry, so it could miss a gap that needs orbitals or charges to order, or atoms to pair."], "structure": {"cell": {"a": 10.447, "c": 3.666}, "sites": [["Zr", "2a", 0, 0, 0], ["Zr", "8h", 0.3038, 0.3676, 0], ["Se", "8h", 0.0544, 0.2701, 0]], "relaxed_in": "r²SCAN", "starting_structure": "a calculated one from the Alexandria database"}, "values": {"band_gap_eV": 0.0}, "ground_state": {"method": "r²SCAN", "program": "dft", "energy_above_hull_meV_per_atom": 107, "band_gap_eV": 0.0, "magnetic_order": "none"}, "run_times": {"this_property": ["HSE06 single point with band energies (9 atoms, 81 k-points, bands at 11 k-points): 2.6 min on 16 vCPUs (AMD EPYC)."]}}